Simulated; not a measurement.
{"formula": "TiMn4Ga", "space_group": "C2/m", "property": "altermagnetism and spin splitting", "method": {"name": "r²SCAN", "program": "dft", "known_error": "Its classing of a given order agreed with a second analysis for all 137 antiferromagnets in our tests, so it is as sure as the calculated order and structure."}, "notes": ["These values belong to the calculated collinear order, which may well not be the real one, and another order would have others.", "The remaining notes are on the crystal's structure and ground state.", "r²SCAN can give a metal moments that are too large, or that the real one lacks, and can choose the wrong order.", "r²SCAN's large moments on Mn made several metals' volumes over 5% too large in our tests."], "caution": "The crystal's structure or ground state is in some doubt; see the notes after the results.", "values": {"is_altermagnet": false, "largest_spin_moment_within_a_sphere_μB": 3.57}, "structure": {"cell": {"a": 8.65, "b": 3.981, "c": 5.438, "beta": 110.91}, "sites": [["Ti", "2a", 0, 0, 0], ["Mn", "4i", 0.3379, 0, 0.1638], ["Mn", "4i", 0.3262, 0, 0.6563], ["Ga", "2c", 0, 0, 0.5]], "relaxed_in": "r²SCAN", "starting_structure": "a calculated one from the Alexandria database"}, "ground_state": {"method": "r²SCAN", "program": "dft", "energy_above_hull_meV_per_atom": 36, "magnetic_order": "antiferromagnetic", "kind_of_order_is_decided_in_this_method": false}, "notes_on_the_results": {"notes": ["In the calculated order, spins are opposed in all of the Mn2–Mn2 pairs at 2.64 Å and in 2/3 of the Mn1–Mn2 pairs at 2.72 Å. An element's sites are numbered as they come in the structure. The real crystal's pattern can be another.", "It isn't an altermagnet, since a translation takes one spin's atoms to the other's, which makes the two spins' bands the same at every k-point. None of the orders that were searched is one.", "The remaining notes are on the crystal's structure and ground state.", "The crystal's relaxation moved far from the starting structure.", "The magnetic order is undecided, since the lowest states are too close to rank with confidence."]}}